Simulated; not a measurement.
{"formula": "CaTi(SO4)3", "space_group": "R3c", "property": "lattice thermal conductivity", "of": {"temperature_K": 300}, "method": {"name": "the phonons' Boltzmann equation with three-phonon, four-phonon and isotope scattering, and wave-like tunnelling between branches, on forces from r²SCAN", "program": "The DFT code, phono3py 4.13 and FourPhonon 1.3, with our own scripts for the force constants", "known_error": "In our tests near 300 K, some in PBEsol, crystals that were too anharmonic for this method or had imaginary modes came out at 0.3 to 4 times the measured value."}, "notes": ["The crystal is taken as perfectly ordered, and any mixing of its elements on one kind of site, as in a solid solution, would usually lower the conductivity, and greatly if their masses differ widely.", "An element's sites are numbered in the order in which the structure lists them.", "Wavevectors q are in the reciprocal axes of the conventional cell.", "The remaining notes are on the crystal's structure and ground state.", "The gap in r²SCAN is typically 20 to 30% too narrow, by our tests."], "caution": "Some of these results are doubtful; see the notes after them.", "values": {"conductivity_W_per_m_K": null}, "structure": {"cell": {"a": 8.645, "c": 23.01}, "sites": [["Ca", "6a", 0, 0, -0.0001], ["Ti", "6a", 0, 0, 0.2135], ["S", "18b", 0.0842, 0.3671, 0.282], ["O", "18b", 0.0292, 0.207, 0.5674], ["O", "18b", 0.0299, 0.2696, 0.9712], ["O", "18b", 0.1026, 0.21, 0.2629], ["O", "18b", 0.2201, 0.4518, 0.3302]], "relaxed_in": "r²SCAN", "starting_structure": "a calculated one from the Materials Project"}, "ground_state": {"method": "r²SCAN", "program": "dft", "energy_above_hull_meV_per_atom": 0, "magnetic_order": "none"}, "notes_on_the_results": {"notes": ["The conductivity isn't settled, since the calculation gives its phonons a mean width of 10.5% of their frequencies, which is too wide for the method, whose limit is 8%. That width may be the method's error, since the crystal has stiff bonds, with phonons up to 1349 cm⁻¹, and where such bonds swing, as in a molecular ion, this method can overstate four-phonon scattering. Without four-phonon scattering, whose calculated rates are unsure once they are so high, the mean width would be 2.8%. The fitted force constants give no imaginary phonon.", "The solution itself came to 1.05 W/(m K), as a mean over directions. That and the figures below may be far off, and count as no values. In our tests, crystals that were too anharmonic mostly came out at 0.4 to 0.9 times their measured conductivities, but CuI at 4 times. The force constants were fitted to the forces in 48 randomly displaced supercells, with Born charges found by perturbation theory with r²SCAN.", "By direction, the solution came to 0.99 W/(m K) in the plane of a and b, and 1.17 along c.", "The heat capacity is 1.82 MJ/(m³ K). In displacements as large as classical thermal motion's, the cubic forces are 13% of the harmonic ones. The strongest bonds set that figure, which says little of a loosely held atom. Over all the modes, most of which carry little heat, the phonons' widths are on average 10.5% of their frequencies, and would be 2.8% without four-phonon scattering. Four-phonon collisions make 45% of the scattering of those that carry the heat.", "Half of the heat is carried by phonons below 217 cm⁻¹, and nine tenths below 418, in a spectrum that reaches 1349 and whose widest gap runs from 673 to 893. Half is carried by free paths of over 1.4 nm, in modes that hold 3.0% of the heat capacity. Half is carried by phonons that are faster than 2.5 km/s, and half by those that live longer than 0.65 ps. These medians follow whichever modes still carry the heat, so more scattering can raise them.", "By frequency, in steps of 100 cm⁻¹ from zero, the shares of the heat are 40, 8, 19, 19, 7 and 2%, with 4% above 600. By branch, counted from the lowest at each wavevector, the first 6 carry 16, 18, 2, 1, 0 and 0%, and the other 96 together 62%.", "These are the 8 modes with the largest shares of the heat on this mesh of 225 wavevectors, each with its number of equivalent wavevectors, its frequency, speed and lifetime, and their joint share: branch 1 at q = (1/5, 0, 1/3), ×6, 33 cm⁻¹, 5.5 km/s, 2.4 ps, 6.5%; branch 2 at q = (1/5, 0, 0), ×6, 35 cm⁻¹, 4.8 km/s, 1.4 ps, 3.9%; branch 2 at q = (1/5, 0, 1/3), ×6, 42 cm⁻¹, 3.9 km/s, 2.5 ps, 3.6%; branch 2 at q = (0, 1/5, 1/3), ×6, 24 cm⁻¹, 2.4 km/s, 5.9 ps, 3.3%; branch 1 at q = (1/5, 0, 0), ×6, 28 cm⁻¹, 4.0 km/s, 1.4 ps, 2.6%; branch 2 at q = (0, 1/5, 2/3), ×6, 35 cm⁻¹, 3.4 km/s, 2.3 ps, 1.8%; branch 1 at q = (0, 0, 1/3), ×2, 21 cm⁻¹, 4.3 km/s, 3.2 ps, 1.1%; branch 2 at q = (0, 0, 1/3), ×2, 21 cm⁻¹, 4.3 km/s, 3.2 ps, 1.1%. The modes nearest Γ also stand for the longer waves that the mesh misses, so their shares, and those of the lowest frequencies, depend on the mesh. The four-phonon rates are sampled at random, so the lifetime and share of a mode that is scattered mostly that way can be far off.", "It would be 91% higher without four-phonon scattering, the same with one isotope of each element, and 1% higher by relaxation times. The rise without four-phonon scattering is more than those collisions' share suggests, partly since it rests on modes with little other scattering, which are sampled coarsely. Tunnelling between modes gives 61% of it, or 0.64 W/(m K), which is left out of the shares of the heat above. Our own correction for the longest sound waves, which phono3py's mesh samples poorly, gives 3% of the conductivity. In grains of 100 nm, whose walls scatter every phonon, it is 1.03 W/(m K), or 98% as much. That includes 0.64 W/(m K) of tunnelling, which was calculated again with the walls' scattering added to the modes' widths. Of the heat in those grains, tunnelling aside, half is carried below 222 cm⁻¹ and nine tenths below 420, and the lowest three branches carry 35%. With tunnelling, the conductivity within such a grain is 0.97 W/(m K) along a, 0.97 along b and 1.15 along c. Tunnelling isn't calculated again for the mean values without four-phonon scattering and with one isotope of each element, but is held at 0.64 W/(m K).", "By the fitted force constants, the lowest optical mode at Γ is 65 cm⁻¹, with 85% of its kinetic energy on O (28% on O2 and 25% on O1); and the lowest mode of the waves that double the cell, at q = (0, 1/2, 1), is 39 cm⁻¹, with 59% of its kinetic energy on O (20% on O1 and 15% on O2), 18% on S and 12% on Ti. Under 40 cm⁻¹ the fit can be off by tens of cm⁻¹, and can hide a weak instability. A mode can be low because its atoms are heavy, so these shares needn't show which atom is held most loosely.", "At 300 K its phonons are strongly damped. Heat then also shifts their frequencies, which is left out, and can change the value by a third or more. The widths and the four-phonon share may be too high, and the conductivity too low, since the crystal has stiff bonds, with phonons up to 1349 cm⁻¹, and where such bonds swing, as in a molecular ion, this method can overstate four-phonon scattering.", "A separate calculation of its harmonic spectrum, by frozen waves, found no imaginary mode at its own wavevectors."]}, "run_times": {"this_property": ["Drawing of randomly displaced supercells: 3 s on 4 vCPUs (AMD EPYC).", "r²SCAN single point, 52 runs: from 9 s (102 atoms, 2 k-points) to 51 s (170 atoms, 4 k-points) on 16 vCPUs, summing to 17 min.", "r²SCAN DFPT permittivity and Born charges with their ground state (34 atoms, 50 k-points, further k-points of its own for the field's response): 23 s on 16 vCPUs (AMD EPYC).", "phono3py and FourPhonon, phonon Boltzmann transport with three-phonon scattering and randomly sampled four-phonon processes, after a fit of force constants to given forces (34 atoms, 225 three-phonon q-points): 8.9 min on 16 vCPUs (AMD EPYC).", "Together these used 7.1 vCPU-hours."]}}